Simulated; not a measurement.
{"property": "capture of carriers at a defect's level", "host": "zinc-blende GaAs", "formula": "GaAs", "space_group": "F-43m", "defect": "Zn on a site of Ga next to a vacancy of As", "symbol": "Zn_Ga–v_As", "level": "(+2/+1)", "series": ["Capture at the levels of Zn_Ga–v_As in zinc-blende GaAs", "Capture at the (+2/+1) level of Zn_Ga in zinc-blende GaAs, alone and with a neighbouring defect", "Capture at the (+2/+1) level of v_As in zinc-blende GaAs, alone and with a neighbouring defect"], "method": "Every value is calculated by DFT, and not measured, in our plane-wave PAW DFT code. Each is under its method's name: the screened hybrid HSE06; DD-r²SCAN, which is r²SCAN with a share of 1/ε∞ = 0.086 of unscreened exact exchange; the middle-range hybrid HISS; or plain r²SCAN, whose gap is too narrow. The cell has 216 sites, on r²SCAN's lattice, with one mean-value k-point and smooth cutoffs centred on 300 eV (HSE06 and HISS) and 360 eV (DD-r²SCAN and r²SCAN). The defect's runs and the band edges take large frozen cores for As. Each charge's start came from a search of many sites, shapes and spins in r²SCAN and HSE06, on an earlier build. HSE06 relaxed those starts. To find two states that a downhill path joins, one charge's structure is then given the other charge and relaxed. Each method relaxed both states at those spins, and followed each along the line through the minima, with closed shells kept unpolarised. Lower electronic states were searched for at both minima's structures, and not at the other points. The points take a looser SCF tolerance than the default, which moved a test's energy by under 0.2 meV. Where the carrier leaves its orbital on the defect, the difference of the two curves is extended as a straight line. Levels have Kumagai and Oba's correction (Phys. Rev. B 89, 195205), and count from that method's own band edges. The ions beyond the cell are added, as a second vibration that a point charge displaces, to the relaxation energies, Huang–Rhys factors, light, barriers and cross-sections. Cross-sections follow Alkauskas, Yan and Van de Walle (Phys. Rev. B 90, 075202), on each method's anharmonic curves. All take HSE06's electron–phonon coupling with the bands within 26 meV of the edge, uncorrected for the cell's charge, and a point charge's Sommerfeld factor at HSE06's harmonic mean mass. That analysis is by our own code. There is no spin–orbit coupling, dispersion term, vibrational entropy or narrowing of the gap by vibrations.", "lab_check": {"result": "This kind missed most of the marks that were set before it was compared with measurements. Only its levels passed. The figures are HSE06's, mostly for Si, Ge and GaN, and no gate oxide or silicon nitride was checked.", "levels": "Passed in HSE06 and DD-r²SCAN, and missed in the other two. 55 of 57 were found, and missed by 0.13 eV on average (10% of the gap), and by up to 0.67. DD-r²SCAN's missed by 0.13, HISS's by 0.18 and r²SCAN's by 0.28. Differences within a host missed by 0.14 eV, which is 90% of their mean size, though those over 0.2 eV had the right sign in 93% of pairs. The only three in oxides (Ga₂O₃ and ZnO) were all about 0.4 eV too shallow (34 to 71% of their depth). HSE06's gaps of GaN and AlN are 8% too narrow, and the other hybrids' 5 to 16% too wide. Oxides' gaps may be further off.", "relaxation_energies": "Missed. 20 were too large by 0.17 eV on average (53% of the measured mean), as an offset and not a factor, and the other hybrids' were larger still. In GaN about 0.07 eV of that comes from how the measured ones are defined. Changes within a host were good to 28%, and those over 0.1 eV had the right sign in 96% of pairs. Ten phonon energies were 37% too low, largely as they leave out the ions beyond the cell.", "light": "Missed. All 16 energies were too low, by 0.45 eV on average (17%; DD-r²SCAN's missed by 12% and HISS's by 11%) and by up to 1.3 in ZnO, though changes over 0.2 eV within a host all had the right sign. Ten widths in GaN were within 11% on average, but their order was unreliable.", "cross_sections": "Missed badly. 30 of 44 got a value. The 16 that release under three times their relaxation energy were off by a median factor of 10, and by up to 10⁵. The other 14 were off by a median factor of about 6,000, and by up to 10¹⁰ or more, nearly all too low, as were all 7 at attractive centres.", "barriers": "Missed. The cross-sections' own had a value for only 11, which missed by 0.02 eV on average, or as much as their size. Of the 16 classical barriers on the curves, 8 were under 0.1 eV, and the rest were 0.12 to 2.3 eV. So a high barrier or a small cross-section here doesn't show that the real capture is slow."}, "known_error": "A random sample, of 69 levels of 25 defects, was repeated in HSE06 in a cell about twice as large, at one k-point. In gaps over 2 eV the levels moved by 0.3% of the gap on average, the relaxation energies by 1.5% of their mean and the barriers by 5% of theirs. In narrower gaps those were 1.3%, 7% and 27%, the last mostly in a few cases. Cross-sections typically moved under twofold, but at worst by over 10⁵ (in Ge). By the later, fuller set of those repeats, about one in nine distances between the minima, and one in seven Huang–Rhys factors, moved by 10% or more. Searching 26 crossings in all coordinates changed their barriers by about 20% of their mean, and lowered 5 by over 0.1 eV. In a small cell, VASP's HSE06 repeated 172 sums of the two relaxation energies to 0.3% of their mean in the wider gaps, and to 0.5% in the narrower. In one more it ended in another electronic state, and was 55% higher. A barrier that rests on an extended curve is rough. Searching 61 defects again, with three times the random moves, found a lower state at 7 of their 183 stable charges (4%).", "definitions": "Q is the mass-weighted distance along the straight line from the higher charge's minimum (x = 0) to the lower's (x = 1). A charge's relaxation energy is its energy at the other's structure above its own minimum. Its phonon energy is from the cell's curvature along Q about that minimum, and its Huang–Rhys factor counts the phonons in its relaxation. A barrier on the curves is the least classical energy at which the two states meet, with the carrier at its band's edge. Tunnelling or a crossing off the line can make a real activation energy far lower, and a repulsive centre's field adds to it. Marcus's is (released − λ)²/4λ, for the mean relaxation energy λ, where the two are within twofold. A capture is inverted if it releases more than the final charge's relaxation energy. Light's energies are vertical ones, between the level and that band's edge. They're given where they lie in the gap and both charges keep the carrier on the defect, and don't show that it glows. A width is at half height, for a Gaussian. It takes one vibration along the line for all those in the cell, and so is narrower than they would give wherever soft and stiff ones both take part. A cross-section is for direct capture by many phonons alone, into one final structure, and is the coefficient over √(3kT/m), with the density-of-states mass. It leaves out capture through excited or hydrogen-like states, other vibrations, Auger capture and light, so a real one can be far larger. The carrier is taken to be in its band, though many oxides trap holes by themselves. A host's atom between the sites, with an empty site beside it, has sometimes just swung aside by about 1 Å, with its bonds whole. A small v is a vacancy.", "notes_with_values_in_HSE06_unless_they_name_another_method": ["Some of these results are doubtful; see the notes after them."], "band_gap_eV": {"HSE06": 1.35, "DD-r²SCAN": 1.35, "HISS": 1.72, "r²SCAN": 0.96}, "level_above_valence_band_eV": {"HSE06": 0.51, "DD-r²SCAN": 0.46, "HISS": 0.71, "r²SCAN": 0.23}, "distance_between_the_minima_u½Å": {"HSE06": 5.75, "DD-r²SCAN": 5.57, "HISS": 5.36, "r²SCAN": 5.53}, "longest_move_of_an_atom_Å": {"HSE06": 0.59, "DD-r²SCAN": 0.58, "HISS": 0.56, "r²SCAN": 0.55}, "part_of_each_relaxation_energy_from_ions_beyond_the_cell_eV": 0.01, "states": [{"charge": 2, "net_spin_μB": 0, "structure_in_HSE06": "One Zn lies 0.46 Å from a 4-fold site of Ga, with 3 As at 2.38 Å. A 4-fold site of As is empty, 2.91 Å from the Zn.", "relaxation_energy_eV": {"HSE06": 0.59, "DD-r²SCAN": 0.55, "HISS": 0.62, "r²SCAN": 0.48}, "phonon_energy_meV": {"HSE06": 12, "DD-r²SCAN": 13, "HISS": 14, "r²SCAN": 12}, "Huang_Rhys_factor": {"HSE06": 46.0, "DD-r²SCAN": 43.0, "HISS": 45.0, "r²SCAN": 39.0}}, {"charge": 1, "net_spin_μB": 1, "structure_in_HSE06": "One Zn lies 0.36 Å from a 4-fold site of Ga, with 3 As at 2.39 Å. A 4-fold site of As is empty, 2.81 Å from the Zn.", "relaxation_energy_eV": {"HSE06": 0.38, "DD-r²SCAN": 0.39, "HISS": 0.37, "r²SCAN": 0.36}, "phonon_energy_meV": {"HSE06": 12, "DD-r²SCAN": 12, "HISS": 13, "r²SCAN": 11}, "Huang_Rhys_factor": {"HSE06": 32.0, "DD-r²SCAN": 31.0, "HISS": 28.0, "r²SCAN": 31.0}}], "electron_capture": {"reaction": "Zn_Ga–v_As(+2) + e⁻ → Zn_Ga–v_As(+1)", "centre": "attractive", "energy_released_eV": {"HSE06": 0.84, "DD-r²SCAN": 0.89, "HISS": 1.01, "r²SCAN": 0.72}, "barrier_on_the_curves_eV": {"HSE06": "not found, as the level stops moving", "DD-r²SCAN": "not found, as the level stops moving", "HISS": "not found, as the level stops moving", "r²SCAN": "not found, as the level stops moving"}, "Marcus's_barrier_eV": {"HSE06": 0.07, "DD-r²SCAN": 0.1, "HISS": 0.13, "r²SCAN": 0.05}, "emitted_light_eV": {"HSE06": 0.46, "DD-r²SCAN": 0.51, "HISS": 0.64, "r²SCAN": 0.36}, "its_width_at_0_K_eV": {"HSE06": 0.11, "DD-r²SCAN": 0.11, "HISS": 0.11, "r²SCAN": 0.12}, "absorbed_light_that_frees_the_carrier_eV": {"HISS": 1.63}, "no_cross_section": "The curves give none."}, "hole_capture": {"reaction": "Zn_Ga–v_As(+1) + h⁺ → Zn_Ga–v_As(+2)", "centre": "repulsive", "energy_released_eV": {"HSE06": 0.51, "DD-r²SCAN": 0.46, "HISS": 0.71, "r²SCAN": 0.23}, "barrier_rests_on_an_extended_curve_in": "HISS", "barrier_on_the_curves_eV": {"HSE06": 0.0, "DD-r²SCAN": 0.0, "HISS": 0.0, "r²SCAN": 0.03}, "Marcus's_barrier_eV": {"HSE06": 0.0, "DD-r²SCAN": 0.0, "HISS": 0.02, "r²SCAN": 0.02}, "emitted_light_eV": {"HISS": 0.09}, "absorbed_light_that_frees_the_carrier_eV": {"HSE06": 0.89, "DD-r²SCAN": 0.84, "HISS": 1.08, "r²SCAN": 0.6}, "direct_multiphonon_cross_section_at_300_K_cm²": {"HSE06": 6.7e-16, "DD-r²SCAN": 5.7e-16, "HISS": 6.9e-16, "r²SCAN": 1.2e-16}, "its_range_among_the_hybrids_in_decades": 0.1, "in_HSE06": {"coupling_eV_per_u½Å": 0.0053, "coupling_taken_at": "Zn_Ga–v_As(+2)", "Sommerfeld_factor_at_300_K": 0.13, "coefficient_at_300_K_cm³_per_s": 1e-08, "cross_section_cm²": {"150 K": 5.4e-16, "450 K": 6.6e-16}, "its_activation_energy_near_300_K_eV": 0.0}}, "agreement_between_methods": {"the_level_lies": {"in the gap's lower half": "HSE06, DD-r²SCAN, HISS and r²SCAN"}, "the_electron's_capture_is": {"inverted": "HSE06, DD-r²SCAN, HISS and r²SCAN"}, "the_hole's_capture_is": {"not inverted": "HSE06, DD-r²SCAN and r²SCAN", "inverted": "HISS"}, "range_of_λ_among_the_hybrids_as_percent_of_its_mean": 5}, "atoms_in_HSE06": {"orbital_that_takes_the_carrier": "By Löwdin's projections at x = 0.4 and one k-point, which can make like atoms differ, it has 32% on Ga1 (mostly p), 17% on Ga2 (mostly p) and 14% on Ga3 (mostly p), and 12% on the half of the atoms that is furthest from the defect.", "bonds_and_near_distances_that_change_most_Å_from_+2_to_+1": ["Ga2–Ga1 4.896 → 4.245", "Ga3–Ga1 4.900 → 4.295", "Ga1–Zn1 4.811 → 4.257", "Ga1–As6 2.392 → 2.460", "Ga1–As7 2.393 → 2.459", "Ga1–As4 2.397 → 2.456", "As4–Ga4 2.497 → 2.473", "As7–Ga5 2.491 → 2.471", "Ga2–As5 2.392 → 2.412"], "shortest_distances_between_a_vacancy's_neighbours_Å": ["Ga–Zn 4.81 → 4.26 (4.01 in the perfect crystal)", "Ga–Ga 4.90 → 4.25 (4.01 in the perfect crystal)", "Ga–Ga 4.90 → 4.30 (4.01 in the perfect crystal)", "Ga–Zn 4.81 → 4.59 (4.01 in the perfect crystal)", "Ga–Zn 4.82 → 4.63 (4.01 in the perfect crystal)", "Ga–Ga 4.90 → 4.65 (4.01 in the perfect crystal)"], "columns": "atom | place at x = 0, in Å from the defect's middle | move to x = 1, in Å | moments at x = 0 and 1, in μB | Bader charges likewise", "nearest_atoms": ["Zn1 | -0.84 0.84 0.84 | 0.07 -0.04 -0.07 | 0.00 0.04 | 0.59 0.58", "As1 | -2.00 -0.89 2.00 | 0.02 0.01 -0.02 | 0.00 0.00 | -0.82 -0.81", "As2 | -2.00 2.00 -0.89 | 0.01 0.00 0.00 | 0.00 0.01 | -0.82 -0.82", "As3 | 0.89 2.00 2.00 | 0.00 0.00 -0.01 | 0.00 0.01 | -0.82 -0.81", "Ga1 | 2.56 0.90 -2.56 | -0.33 -0.36 0.33 | 0.00 0.36 | 0.75 0.53", "Ga2 | -0.90 -2.56 -2.56 | 0.12 0.12 0.08 | 0.00 0.10 | 0.75 0.71", "Ga3 | 2.56 -2.56 0.90 | -0.06 0.09 -0.10 | 0.00 0.07 | 0.76 0.73", "As4 | 3.70 -0.88 -3.70 | -0.04 0.03 0.03 | 0.00 0.05 | -0.81 -0.80", "As5 | -2.03 -3.71 -0.79 | 0.03 0.03 -0.01 | 0.00 0.01 | -0.80 -0.80", "As6 | 3.71 2.04 -0.79 | -0.06 -0.06 -0.04 | 0.00 0.04 | -0.80 -0.80", "As7 | 0.79 2.04 -3.71 | 0.04 -0.05 0.05 | 0.00 0.05 | -0.80 -0.80", "Ga4 | 5.13 0.60 -5.12 | -0.03 -0.01 0.03 | 0.00 0.02 | 0.80 0.81", "Ga5 | 2.27 3.45 -5.13 | -0.01 -0.04 0.04 | 0.00 0.02 | 0.81 0.81"]}, "curves_in_HSE06": {"columns": "x | Q in u½Å | the cell's energy in eV above its own minimum, of Zn_Ga–v_As(+2) | of Zn_Ga–v_As(+1). Brackets mark a point that the curve leaves out, as one charge's electrons are changing their state there or before it, and a dash one that wasn't obtained.", "points": ["-1.98 | -11.40 | 2.505 | –", "-1.47 | -8.46 | 1.395 | –", "-0.97 | -5.59 | 0.606 | (1.058)", "-0.48 | -2.77 | 0.145 | 0.680", "0.00 | 0.00 | 0.000 | 0.368", "0.20 | 1.15 | 0.025 | 0.257", "0.40 | 2.30 | 0.097 | 0.158", "0.60 | 3.45 | 0.215 | 0.076", "0.80 | 4.60 | 0.374 | 0.020", "1.00 | 5.75 | 0.570 | 0.000", "1.51 | 8.69 | (1.104) | 0.151", "2.02 | 11.62 | (1.325) | (0.452)", "2.53 | 14.56 | – | (0.643)", "3.05 | 17.51 | – | (1.136)"]}, "host_crystal": {"primitive_cell_Å": ["2.8340 -2.8341 0.0000", "-2.8340 0.0000 -2.8340", "2.8340 2.8341 0.0000"], "supercell_matrix": [[3, 6, 3], [3, 0, 3], [3, 0, -3]], "nearest_image_Å": 17, "means_over_directions_in_r²SCAN": {"optical_permittivity": 11.67, "static_permittivity": 13.6, "mean_longitudinal_optical_phonon_meV": 36}, "masses_of_one_band_and_valley_in_HSE06": {"electron": {"density_of_states": 0.061, "harmonic_mean": 0.061}, "hole": {"density_of_states": 0.58, "harmonic_mean": 0.13}}}, "notes_on_the_results": {"notes_with_values_in_HSE06_unless_they_name_another_method": ["Zn_Ga–v_As(+1) is never the lowest charge (a negative U), by at least 0.22 eV: +2 and 0 are equal at 0.28 eV from the valence band's edge.", "In HSE06, DD-r²SCAN, HISS and r²SCAN the level stops moving along the line before it reaches the conduction band. An excited state, which an extended curve may follow, or other motions could still take it there, so this doesn't show that electrons are captured slowly.", "In this host bonds that should be equal can come out slightly unequal. "]}, "run_times": ["HSE06 relaxation and search for lower electronic states in our DFT code, 3 runs (215 atoms): 22 to 45 s each on one H100.", "HSE06 in our DFT code: both charges' relaxations, the points of both curves, and the searches for lower electronic states (215 atoms): 245 s on one H100.", "HSE06 relaxation of the perfect supercell, and band edges in the primitive cell, in our DFT code (216 atoms): 13 s on one H200.", "HSE06 electron–phonon couplings with the band edges in our DFT code (215 atoms): 172 s on one H100.", "DD-r²SCAN in our DFT code: both charges' relaxations, the points of both curves, and the searches for lower electronic states (215 atoms): 346 s on one H100.", "DD-r²SCAN relaxation of the perfect supercell, and band edges in the primitive cell, in our DFT code (216 atoms): 17 s on one H100.", "HISS in our DFT code: both charges' relaxations, the points of both curves, and the searches for lower electronic states (215 atoms): 277 s on one H100.", "HISS relaxation of the perfect supercell, and band edges in the primitive cell, in our DFT code (216 atoms): 24 s on one H100.", "r²SCAN in our DFT code: both charges' relaxations, the points of both curves, and the searches for lower electronic states (215 atoms): 2,058 s on 32 vCPUs (AMD EPYC 9755).", "r²SCAN relaxation of the perfect supercell, and band edges in the primitive cell, in our DFT code (216 atoms): 34 s on 32 vCPUs (AMD EPYC)."]}